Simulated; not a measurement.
{"formula": "BAs", "space_group": "F-43m", "property": "Seebeck coefficient against doping and temperature", "of": {"carriers": "electrons"}, "method": {"name": "Boltzmann equation at a constant relaxation time, on HSE06's bands with spin–orbit coupling, as our own script fitted them to its levels and r²SCAN's", "program": "The DFT code and BoltzTraP2 26.3.1", "known_error": "In our only tests with gaps over 1 eV in r²SCAN, on three oxides and TiCoSb, whose gaps reach 2.2 eV, it fell short of all 14 measured coefficients, typically by a third."}, "notes": ["BoltzTraP2 interpolated the bands from 254 k-points that symmetry leaves distinct, and misses further points near the edges by about 1 meV.", "Each mass is that of one parabolic band with as many electrons and the same conductivity or Seebeck coefficient.", "While one sign of carrier conducts, the coefficient depends on how the relaxation time changes with energy, and not on its length. The second set of values has scattering in proportion to the density of states, which in doped crystals missed measurements by more, nearly always falling short, and sometimes had the wrong sign.", "Doping only moves the Fermi level in the static crystal's bands, which is crude at 10²¹ per cm³. Phonon drag and polarons are left out, and whether the crystal can be so doped or so heated isn't calculated.", "The remaining notes are on the crystal's structure and ground state.", "The gap in r²SCAN is typically 20 to 30% too narrow, by our tests."], "caution": "Some of these results are doubtful; see the notes after them.", "values": {"net_doping_per_cm3": [1e+18, 1e+19, 1e+20, 1e+21], "seebeck_coefficient_microvolt_per_K": {"300 K": [-513, -316, -138, -37], "600 K": [-603, -406, -215, -76], "900 K": [-660, -462, -269, -112]}, "seebeck_coefficient_with_scattering_by_density_of_states_microvolt_per_K": {"300 K": [-462, -268, -100, -13], "600 K": [-551, -354, -166, -36], "900 K": [-602, -404, -212, -63]}, "conductivity_over_relaxation_time_1e18_per_ohm_m_s": {"300 K": [0.097, 0.97, 9.5, 78], "600 K": [0.092, 0.92, 9.0, 77], "900 K": [0.087, 0.87, 8.6, 76]}, "undoped_seebeck_coefficient_microvolt_per_K": {"900 K": -89}, "undoped_seebeck_coefficient_with_scattering_by_density_of_states_microvolt_per_K": {"900 K": 318}, "undoped_conductivity_over_relaxation_time_1e18_per_ohm_m_s": {"900 K": 0.00022}, "undoped_carriers_of_each_sign_per_cm3": {"900 K": 1400000000000000.0}, "fermi_level_above_the_conduction_band_bottom_eV": {"300 K": [-0.09, -0.03, 0.06, 0.28], "600 K": [-0.23, -0.11, 0.02, 0.27], "900 K": [-0.4, -0.22, -0.03, 0.25]}, "conductivity_mass_in_electron_masses": {"300 K": [0.29, 0.29, 0.3, 0.36], "600 K": [0.31, 0.31, 0.31, 0.36], "900 K": [0.32, 0.32, 0.33, 0.37]}, "seebeck_mass_in_electron_masses": {"300 K": [1.2, 1.2, 1.2, 1.2], "600 K": [1.2, 1.2, 1.2, 1.3], "900 K": [1.2, 1.2, 1.2, 1.4]}, "highest_power_factor_over_relaxation_time_1e10_W_per_m_K2_s": {"300 K": 18, "600 K": 48, "900 K": 96}, "doping_at_that_power_factor_per_cm3": {"300 K": 1e+20, "600 K": 3e+20, "900 K": 1e+21}, "seebeck_coefficient_at_that_power_factor_microvolt_per_K": {"300 K": -138, "600 K": -135, "900 K": -112}, "gap_of_these_bands_eV": 1.76}, "structure": {"cell": {"a": 4.784}, "sites": [["B", "4a", 0, 0, 0], ["As", "4c", 0.25, 0.25, 0.25]], "relaxed_in": "r²SCAN", "starting_structure": "a measured one from the Crystallography Open Database"}, "ground_state": {"method": "r²SCAN", "program": "dft", "energy_above_hull_meV_per_atom": 19, "magnetic_order": "none"}, "notes_on_the_results": {"notes": ["The bands are r²SCAN's, corrected by a fit to HSE06's own levels at 64 k-points. Near the edges the fit misses a point that is left out of it by about 1 meV, on average.", "The bands have a gap of 1.76 eV, against a gap of 1.31 eV in r²SCAN with spin–orbit coupling.", "Within 0.3 eV of their bottom, the conduction bands have minima at a point near k = (0.81, 0, 0) (6 valleys). Here k is in the reciprocal axes of the conventional cell. Valleys with a barrier of under 15 meV between them count as one.", "The undoped values hang on the gap, and the coefficient above all on the assumption that electrons and holes have the same relaxation time. At 900 K the two sets disagree even in its sign, so the bands alone don't settle it. At 900 K they hold only for a perfect crystal, since a real one's defects can outnumber so few carriers. At 900 K the coefficient can be tens of μV/K off, since the sums count no state over 18 kT from the Fermi level. At 300 and 600 K the gap is too wide for the sums to give them.", "The highest power factor is sought among the dopings of 10¹⁷ to 10²¹ per cm³ that give the coefficient the carriers' own sign, and leave the Fermi level within 0.5 eV of the gap. At 900 K it is still rising at one of those limits."]}, "run_times": {"this_property": ["r²SCAN+SOC single point with band energies, 6 runs (2 atoms, 7×7×7 k-mesh): from 3 s (bands at 19 k-points) to 7 s (bands at 109 k-points) on 4 vCPUs, summing to 27 s.", "Gaussian-process model of a hybrid's correction to the bands, 3 runs: 1 to 2 s each on 4 vCPUs (AMD EPYC), summing to 5 s.", "HSE06+SOC single point with band energies, 2 runs (2 atoms, 6×6×6 k-mesh, light settings): 75 s (bands at 20 k-points) and 1.8 min (bands at 28 k-points) on 16 vCPUs (AMD EPYC).", "BoltzTraP2, band interpolation and Boltzmann transport (2 atoms, 10 bands, 254 irreducible k-points): 38 s on 4 vCPUs (AMD EPYC).", "BoltzTraP2, band interpolation and search for valleys (2 atoms, 10 bands, 254 irreducible k-points): 51 s on 4 vCPUs (AMD EPYC).", "Together these used 57 vCPU-minutes."]}}